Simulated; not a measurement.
{"formula": "NaHf2(AsO4)3", "space_group": "R-3c", "property": "point defect", "of": {"defect": "Al on Hf's site"}, "method": {"name": "r²SCAN supercell at one k-point, searched from several starting structures in PBEsol, relaxed in VASP, given its energies by single points in our DFT code, corrected for its size, and set against HSE06's band edges", "program": "VASP 6.6.1 for the supercells' structures, with our DFT code for their energies, our DFT code for the band edges and the permittivity, and pydefect 0.10.1 for the correction", "known_error": "Twenty-four acceptors' levels were 0.26 eV from measured ones on average, and mostly too deep, and localised holes were up to 0.8 eV too deep; formation energies were 0.5 eV off for Schottky and Frenkel pairs, nearly all in halides, and a like calculation of neutral oxygen vacancies was 0.8 eV off. All those tests but the oxygen vacancies' had VASP's energies for the supercells, and not our DFT code's. The cells weren't relaxed again in our DFT code, which would usually change the energies only slightly. A capture's relaxation and emission peak are more sensitive to that."}, "notes": ["Charges from +1 to −1 were calculated, in a supercell of 108 atoms whose images lie 9.3 Å apart. There, at one mean-value k-point, away from Γ, VASP relaxed eleven defect structures with PBEsol, and then, with r²SCAN, the best at each charge that the defect held. A relaxation stops, often at its first step in the second functional, once it is predicted to gain under 4 meV more in the first or 8 meV in the second, and that gain is counted. One that runs out of steps may have up to 50 meV left. The size correction (after Kumagai and Oba) uses a static permittivity of 8.4 to 9.5 by axis.", "The remaining notes are on the crystal's structure and ground state.", "The gap in r²SCAN is typically 20 to 30% too narrow, by our tests."], "caution": "Some of these results are doubtful; see the notes after them.", "values": {"host_band_gap_eV": 6.2, "stable_charges": [0, -1], "further_charges_may_be_stable": true, "transition_levels": [{"charges": "0/-1", "above_valence_band_eV": 1.71, "below_conduction_band_eV": 4.49, "kind": "hole localised at the defect"}], "formation_energy_with_fermi_level_at_valence_band_top_eV": {"+1": null, "0": 1.94, "-1": 3.65}, "formation_energy_with_fermi_level_in_mid_gap_eV": 0.55, "growth_for_these_energies": {"favours_the_defect": "most", "chemical_potentials_from_elements_at_0_K_eV": {"Al": -7.01, "Hf": -9.79}, "in_equilibrium_with": ["O₂ gas at 1000 K and 1 bar", "solid AlAsO₄ from the Materials Project", "solid NaAlAs₂O₇ from the Materials Project"]}, "unpaired_electrons": {"0": 1, "-1": 0}, "capture_of_a_carrier": {"charge_before": 0, "captures": "electron", "zero_phonon_line_eV": 4.49, "relaxation_energy_eV": 1.42, "mean_phonon_energy_meV": 70, "huang_rhys_factor": 20.3, "classical_barrier_to_nonradiative_capture_eV": 1.67, "emission_peak_if_radiative_eV": 3.07, "emission_width_at_300_K_eV": 0.79}}, "structure": {"cell": {"a": 9.168, "c": 22.932}, "sites": [["Na", "6b", 0, 0, 0], ["Hf", "12c", 0, 0, 0.1426], ["As", "18e", 0.2909, 0, 0.25], ["O", "36f", 0.0111, 0.1923, 0.1902], ["O", "36f", 0.0227, 0.1838, 0.9166]], "relaxed_in": "r²SCAN", "starting_structure": "a calculated one from the Materials Cloud three-dimensional crystals database, as copied in the data set Massive Atomic Diversity"}, "ground_state": {"method": "r²SCAN", "program": "our DFT code", "energy_above_hull_meV_per_atom": 0, "magnetic_order": "none"}, "notes_on_the_results": {"notes": ["Aligned by the mean electrostatic potential, HSE06's valence-band top lies 0.82 eV below r²SCAN's, and its conduction-band bottom 0.43 eV above r²SCAN's, whose gap is 4.95 eV with the supercell's settings. These values leave out spin–orbit coupling, which hardly changes the ground state's gap. Unless it is said below, a deep level stays put while those edges move, so its depth changes by that edge's shift.", "The formation energies and levels are from single points in our DFT code with r²SCAN, at the same k-point, on the structures that VASP relaxed: the perfect cell's and the defect's at charges of +1, 0 and −1, and also as the trapped hole distorts it. The elements' energies are our DFT code's too, as the chemical potentials are. The structures, the spins, the orbitals that decide which states count and the relaxation that follows a capture are VASP's. So are r²SCAN's own gap and band edges above, and the energy by which the perfect crystal traps a carrier, which therefore compares only roughly with the energies here.", "At the level (0/−1) the hole is localised on a single O (one with 1 Al, 1 As and 1 Na neighbours). Its energy is taken from the orbital that it empties, in the distorted cell with that orbital filled, since r²SCAN would spread it out, and moves with the valence-band top from r²SCAN to HSE06. It isn't known whether the defect can turn positive, since no starting structure put a second hole into the first one's distortion.", "At a charge of −1, it has 6 O at 1.90 to 1.96 Å, where Hf had 6 O at 2.03 to 2.09 Å. At a charge of 0 the defect has the localised hole. 81% of its orbital is on one O. The O's bond to As, of 1.67 Å, lengthens by 0.10 Å, its bond to Al, of 1.96 Å, lengthens by 0.22 Å, and its bond to Na, of 2.42 Å, lengthens by 0.21 Å.", "At a charge of +1 it or the atoms near it can rearrange, but the best such structure that was found didn't come out stable: it has 6 O at 1.81 to 2.15 Å, where Hf had 6 O at 2.03 to 2.09 Å, and lies 0.3 Å off the site, and 2 O atoms have moved 0.8 to 1.0 Å off their sites, and two O have formed a bond of 1.52 Å.", "At a charge of 0 the defect can capture an electron from the conduction-band bottom, which frees 4.49 eV. The atoms then move, by 3.3 amu^½ Å in mass-weighted distance, and give 1.42 eV to phonons, so the emission peaks at 3.07 eV. Of that relaxation, 0.34 eV is the correction for the cell's size, mostly for the ions' polarisation beyond it. The motion and its forces are only those within the cell. By the forces that set off that motion, the phonons' mean energy is 70 meV, and so the Huang–Rhys factor is 20. That makes the band 0.74 eV wide at half its height in the cold, and 0.79 eV at 300 K. The two states' parabolas cross 1.7 eV up, which is the classical barrier to capture without light. Any error in HSE06's gap passes into these energies. Stiff modes rule the phonons' mean energy, so the Huang–Rhys factor is a lower bound. The electron is taken from its band's edge, though by this method it first traps itself in this crystal, by 1.29 eV, which would lower the zero-phonon line by as much. In our tests in GaN, this method's emission peaks were 0.15 to 0.9 eV too low.", "By this method a hole also traps itself in the perfect crystal, by 0.77 eV, so no more than the rest of its depth binds it to the defect.", "O₂ is taken as no richer than at 1000 K and 1 bar, and all else is at 0 K. With the Fermi level less than 2.55 eV below the conduction-band bottom its energy is below zero, so it would form until it had pushed the Fermi level back.", "Only the nearest neighbours are listed, so longer bonds may be left out. HSE06 often makes so wide a gap too narrow, by a few tenths of an eV or, in the widest, by over 2 eV, so levels may lie further from one edge or both than is given, and one just inside the true gap may be missed. The edges' error also passes into the formation energies of charged states, and of those with a shallow or localised carrier.", "With two or more holes, this defect may have a lower structure than the search found, since two O atoms can then bond, and not every pair was tried. So the values that this is likeliest to change aren't given, and the others are for the structures that were found."]}, "run_times": {"this_property": ["Our DFT code, HSE06 single point (36 atoms, 2×2×2 k-mesh): 71 s on 16 vCPUs (AMD EPYC).", "Our DFT code, r²SCAN single point with band energies (36 atoms, 50 k-points, bands at 4 k-points): 10 s on 16 vCPUs (AMD EPYC).", "Our DFT code, r²SCAN DFPT Γ-point phonons, permittivity and Born charges with their ground state (36 atoms, 16 k-points, further k-points of its own for the field's response): 96 s on 16 vCPUs (AMD EPYC).", "pydefect, finite-size charge corrections, 19 runs: 2 to 4 s each on 4 vCPUs, summing to 51 s.", "Our DFT code, r²SCAN single point, 5 runs (108 atoms, 1 k-point): from 57 s to 3.4 min (spin-polarised) on 4 vCPUs (Intel Xeon), summing to 10 min.", "Our DFT code, r²SCAN single point with band energies (36 atoms, 50 k-points, bands at 13 k-points): 76 s on 4 vCPUs (Intel Xeon).", "Its runs, timed or not, include those on the perfect crystal, and any on an element, but not those behind its hull of competing phases."]}}